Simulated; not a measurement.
{"what": "Modifying a surface, as before an etch: added H, on bare Pt(111)", "coverage": "24 H atoms in the cell, which is 30.0 per nm², or 2 for each (1×1) cell of the unreconstructed face", "series": "The coverage changes, through 1, 3, 4, 6, 9, 12, 18 and 24 in the cell.", "method": "Plane-wave PAW DFT in our DFT code, with a smooth cutoff centred on 570 eV, a shifted 4×4 mesh, a dipole correction, and Gaussian smearing of 0.2 eV, extrapolated to zero. Slabs and gases were relaxed in r²SCAN+rVV10. RPBE and rev-vdW-DF2 are single points on the r²SCAN+rVV10 structures and lattice, and of those only rev-vdW-DF2 has dispersion. The cell keeps the untreated lattice, so a modified layer can be strained. Energies have no zero-point, thermal or spin–orbit terms, and none is a barrier. Each slab's energy had a search for lower electronic states, spin-polarised ones included. Each gas is the lowest of a few shapes, in each functional's own lowest spin, which needn't be the measured ground state.", "starting_surface": "Pt₆₀, over 80.1 Å². The slab was cut from the bulk crystal, with 5 atomic layers. The lowest 2 are held at the bulk's places.", "search": "Basin hopping with short anneals, on the learned potentials PET-MAD-XS and PET-MAD-S (1.6), which have no spin, tried 25,468 structures, with the added atoms on the surface, in its bonds and beneath it. From the lowest, 200 more were tried on another learned potential. The surface's own atoms could move, but none was added or lost. A structure didn't count if a molecule had come off (but for a hydride that hydrogen bonds hold), if two like added atoms had bonded, if one lay among the held atoms, or if it stood over 6 Å above the starting top. DFT calculated 20 of them and relaxed 17, with PET-MAD-S choosing the optimiser's steps. The lowest in this cell needn't be the real surface's form, nor one that it can reach.", "known_errors": "This kind's check against measurements passed for structures, and missed for energies and levels. In r²SCAN+rVV10, 25 bond lengths of adatoms on metals, Si and Ge were off by a mean 1.3% (0.03 Å), and the commonest site was right in all 30 layers, though for I on Ni(100) the lowest structure was a rebuilt one, and not the measured overlayer. It overbound H, O, Cl and I on metals by a mean 12% of the bond to the free atom (0.41 eV in 14 cases, against a mark of 8%), and by 28% in the four with a halogen. On those 14, rev-vdW-DF2 erred by 12% and RPBE by 5%. They take the lowest calculated coverage, which can be below the measured one. In r²SCAN+rVV10, eight changes of a work function, ionisation energy or electron affinity were off by a mean 38% (0.51 eV, against a mark of 25%), and 11 of 12 measured signs were right. The largest error was 87% (2.6 eV), for O on diamond, where the search found a rebuilt layer that the real surface needn't have. Against nine measured enthalpies of reactions among main-group gases, the bare electronic energies were off by a mean 2% (0.16 eV) in r²SCAN+rVV10, 8% in RPBE, 5% in rev-vdW-DF2 and 2% in HSE06. Against four of tungsten's fluorides, which also lack spin–orbit coupling, r²SCAN+rVV10 overbound by a mean 7% (0.9 eV). Removal energies haven't been checked against measurements, and aren't etch rates. They can jump by several eV between coverages, with how well the hole heals. Of about 1,600 whose remaining atoms another calculation also reached, a fifth were over 10% lower with the rest in its lowest known form. RPBE's removal energies can be far below the others'. In one test each on Si, TiN and HfO₂, relaxing the slabs in RPBE at its own volume raised them by 1, 5 and 19% (up to 0.65 eV), which closed under a fifth of that difference. A second search, twice as hard and from another seed, ended over 0.05 eV a cell above or below the first in 3 of 78 plain overlayers, and in 33 of 76 rebuilt layers. Those 33 differed by a median 3% of the mean reaction energy (0.04 eV), and four by over 10%. On the same structures and one k-point, VASP differed from our DFT code by a mean 0.7% in both 173 reaction energies (0.01 eV) and 100 removal energies (0.03 eV). Lower structures can still have been missed. A rebuilt layer's shift of levels depends on the structure that its search ended in, which all the methods share. In 76 such layers a second search moved it by a mean 22% (0.24 eV) in r²SCAN+rVV10, and by up to 2 eV, with a change of sign. It moved 78 plain overlayers' shifts by a mean 4%, and seven of those by 0.05 to 0.5 eV.", "doubts": ["Some of these results are doubtful; see the notes after them."], "lowest_structure_in_r²SCAN+rVV10": "Back bonds broken in the cell: 21. Added atoms that lie beneath a neighbour: 9. Atoms other than H, N, O, S and halogens that lie over 1.2 Å from the starting places that they best match: 3 Pt (up to 4.1 Å; 3 lifted by over 1.5 Å, and at most 2.3). New bonds among the surface's own atoms: 3 Pt–Pt.", "reaction_energies_eV (negative is downhill)": [{"reaction": "1/2 H₂(g) → H(surface)", "mean_from_the_starting_surface": {"r²SCAN+rVV10": -0.27, "RPBE": -0.11, "rev-vdW-DF2": -0.18}, "methods_on_its_sign": "they agree", "mean_from_18_to_24_in_the_cell": {"r²SCAN+rVV10": 0.04, "RPBE": 0.06, "rev-vdW-DF2": 0.1}}, {"reaction": "H(g) → H(surface)", "mean_from_the_starting_surface": {"r²SCAN+rVV10": -2.61, "RPBE": -2.39, "rev-vdW-DF2": -2.61}, "methods_on_its_sign": "they agree"}], "taking_off_an_atom": {"about": "The energy to take one atom of the surface into the gas, alone or with ligands from within 5 Å. PET-MAD-S ranked up to 12 unlike atoms that have enough within that reach, mostly with only their own and the nearest others, and DFT relaxed what the easiest of those left behind. That had no further search, so each value is an upper bound on its reaction's energy in this cell. A lone atom was taken from a modified site. Bonds and moves are net changes, since a like atom can drop into the hole. Only these products were tried.", "from_this_surface": [{"leaves_as": "PtH₃(g)", "its_unpaired_electrons_in_r²SCAN+rVV10": 1, "energy_eV": {"r²SCAN+rVV10": 3.94, "RPBE": 2.72, "rev-vdW-DF2": 3.63}, "methods_on_the_sign": "they agree", "bonds_cut": {"Pt–H": 3, "Pt–Pt": 3}, "its_ligands": "It had 3 of its 3 ligands already.", "atoms_tried": 4, "largest_move_of_the_rest_Å": 0.34}], "from_the_starting_surface": [{"leaves_as": "Pt(g)", "its_unpaired_electrons_in_r²SCAN+rVV10": 2, "energy_eV": {"r²SCAN+rVV10": 7.4, "RPBE": 5.82, "rev-vdW-DF2": 7.03}, "methods_on_the_sign": "they agree", "bonds_cut": {"Pt–Pt": 9}, "atoms_tried": 1, "largest_move_of_the_rest_Å": 0.11, "doubts": ["Some of these results are doubtful; see the notes after them."], "notes_on_the_results": {"doubts": ["It's magnetic in r²SCAN+rVV10 (11.0 μB over all atoms) but hardly or not at all in RPBE, so that may be r²SCAN's known excess of magnetism."]}}]}, "the_modified_layer": {"about": "All in r²SCAN+rVV10, as means over each group. For the surface's own atoms, two numbers are the values before and after the modification. Bonds are judged by distance. A back bond joins two of the starting surface's atoms, other than H and terminal groups, and counts as broken once it's 25% longer or another atom has gone into it. ICOHP (more negative for a stronger covalent bond, and not a bond energy) and the bond order ICOBI come from our DFT code's own, still provisional projection, and compare only between bonds of the same elements. Bader's charges are left out where their basins are in doubt. Löwdin's depend on the projection, and show only trends.", "added_atoms": [{"atoms": "9 H, bonded to 1 Pt", "height_over_those_Å": 1.05, "Bader_charge_e": 0.0, "Löwdin_charge_e": -0.06, "H–Pt": {"length_Å": 1.556, "ICOHP_eV": -3.6, "ICOBI": 0.59}}, {"atoms": "9 H, bonded to 2 Pt, with at least one of those over 0.6 Å above it", "height_over_those_Å": 0.47, "Bader_charge_e": -0.06, "Löwdin_charge_e": -0.14, "H–Pt": {"length_Å": 1.74, "range_Å": [1.65, 1.83], "ICOHP_eV": -2.24, "ICOBI": 0.29}}, {"atoms": "6 H, bonded to 2 Pt", "height_over_those_Å": 0.53, "Bader_charge_e": 0.01, "Löwdin_charge_e": -0.1, "H–Pt": {"length_Å": 1.712, "range_Å": [1.69, 1.74], "ICOHP_eV": -2.34, "ICOBI": 0.32}}], "lowest_and_highest_added_atom_over_the_starting_top_Å": [0.56, 3.38], "mean_distance_to_the_nearest_like_added_atom_Å": {"H": 2.02}, "the_surface's_atoms": [{"atoms": "6 Pt, bonded to 2 H of the added atoms", "rise_Å": -0.01, "Bader_charge_e": [-0.05, 0.02], "change_of_Löwdin_charge_e": 0.2, "size_of_the_Hirshfeld_moment_μB": [0.18, 0], "back_bonds_an_atom": {"before": 9.0, "kept": 7.7, "broken": 1.3, "new": {"Pt": 0.3}}, "kept_back_bonds": {"to": "Pt", "length_Å": [2.784, 2.761], "ICOHP_eV": [-1.07, -1.05], "ICOBI": [0.181, 0.163]}}, {"atoms": "3 Pt, bonded to 3 H of the added atoms", "rise_Å": 0.07, "Bader_charge_e": [-0.06, 0.08], "change_of_Löwdin_charge_e": 0.26, "size_of_the_Hirshfeld_moment_μB": [0.18, 0], "back_bonds_an_atom": {"before": 9.0, "kept": 7.7, "broken": 1.3, "new": {"Pt": 0.3}}, "kept_back_bonds": {"to": "Pt", "length_Å": [2.783, 2.806], "ICOHP_eV": [-1.07, -0.9], "ICOBI": [0.181, 0.145]}}, {"atoms": "3 lifted Pt, bonded to 6 H of the added atoms", "rise_Å": 2.32, "Bader_charge_e": [-0.05, 0.21], "change_of_Löwdin_charge_e": 0.5, "size_of_the_Hirshfeld_moment_μB": [0.18, 0], "back_bonds_an_atom": {"before": 9.0, "kept": 2.0, "broken": 7.0, "new": {"Pt": 1.0}}, "kept_back_bonds": {"to": "Pt", "length_Å": [2.776, 2.799], "ICOHP_eV": [-1.17, -0.69], "ICOBI": [0.202, 0.108]}}], "broken_back_bonds_in_the_cell": 21, "the_cell's_net_and_summed_absolute_moments_μB": {"before": [14.55, 14.5]}}, "levels_eV": {"work_function_before_and_after": {"r²SCAN+rVV10": [5.79, 5.07], "RPBE": [5.5, 4.88], "rev-vdW-DF2": [5.93, 5.11]}, "its_change": {"r²SCAN+rVV10": -0.73, "RPBE": -0.62, "rev-vdW-DF2": -0.82}}, "other_structures": {"others_that_r²SCAN+rVV10_relaxed_to_within_0.01_to_0.2_eV_a_cell": 11, "some_with_other_sites_or_bonds (which needn't be the next lowest)": [{"r²SCAN+rVV10_energy_above_this_one_eV_a_cell": 0.08, "added_atoms": "10 H bonded to 2 Pt; 9 H bonded to 1 Pt; 4 H bonded to 2 Pt, with at least one of those over 0.6 Å above it; 1 H bonded to 3 Pt. Broken bonds of the surface's own: 21. New ones: 3."}, {"r²SCAN+rVV10_energy_above_this_one_eV_a_cell": 2.9, "added_atoms": "12 H bonded to 1 Pt; 8 H bonded to 3 Pt, in an fcc hollow; 4 H bonded to 3 Pt, in an hcp hollow. Broken bonds of the surface's own: 0."}]}, "structure": {"about": "Relaxed in r²SCAN+rVV10, in Cartesian Å, and without its 36 deepest atoms.", "cell": [[9.615, 0.0, 0.0], [-4.807, 8.327, 0.0], [0.0, 0.0, 29.0]], "added": ["H 2.74 5.95 14.43", "H 3.09 2.17 14.42", "H 3.08 0.20 14.42", "H 6.19 4.37 14.42", "H 1.03 6.95 14.42", "H -1.69 3.38 14.42", "H -1.71 5.35 14.42", "H 1.36 1.16 14.42", "H 2.73 7.96 14.41", "H 6.46 2.87 12.77", "H 1.65 2.68 12.77", "H 3.90 6.94 12.77", "H 1.18 5.59 12.65", "H 4.18 1.00 12.65", "H -2.96 5.90 12.65", "H -2.94 7.96 12.64", "H 1.15 8.28 12.64", "H -0.62 4.57 12.64", "H 7.18 1.35 11.62", "H -4.76 8.31 11.61", "H -0.01 2.82 11.61", "H 2.37 4.19 11.61", "H 4.80 2.73 11.61", "H 4.85 5.56 11.61"], "others": ["Pt 2.18 6.95 13.37", "Pt 2.51 1.19 13.37", "Pt -2.28 4.36 13.37", "Pt 6.45 2.85 11.12", "Pt 1.64 2.70 11.12", "Pt 3.92 6.94 11.12", "Pt 1.56 5.56 11.04", "Pt 4.02 1.35 11.04", "Pt -3.18 5.58 11.04", "Pt -3.18 8.29 11.04", "Pt 1.56 8.32 11.04", "Pt -0.79 4.21 11.04", "Pt 3.22 2.78 8.82", "Pt -1.59 2.76 8.82", "Pt 8.01 0.02 8.82", "Pt 5.59 4.17 8.82", "Pt 3.21 5.53 8.82", "Pt 0.78 1.38 8.82", "Pt 5.62 1.41 8.80", "Pt 0.81 4.14 8.80", "Pt -1.59 5.57 8.80", "Pt 0.77 6.94 8.80", "Pt 5.59 6.94 8.80", "Pt -1.59 8.30 8.80"]}, "notes_on_the_results": {"doubts": ["Of the starting surface: It's magnetic in r²SCAN+rVV10 (14.5 μB over all atoms) but hardly or not at all in RPBE, so that may be r²SCAN's known excess of magnetism."]}, "run_times": ["r²SCAN+rVV10 relaxation of the starting surface in our DFT code, with other functionals' single points (60 atoms): 2,117 s on 16 vCPUs (AMD EPYC).", "r²SCAN+rVV10 relaxations of a gas in our DFT code, with other functionals' single points, 4 runs (1 to 4 atoms): 29 to 1,692 s each on 8 vCPUs (AMD EPYC).", "relaxations with the treatment undone, on the learned potential PET-MAD-S (1.6): 19 s on 32 vCPUs (Intel Xeon 6975P-C).", "r²SCAN+rVV10 relaxations of the surfaces that products leave behind, in our DFT code, with other functionals' single points, 2 runs (59 to 80 atoms): 837 to 1,170 s each on 32 vCPUs (AMD EPYC).", "basin hopping on the learned potentials PET-MAD-XS and PET-MAD-S (1.6), 2 runs (84 atoms): 1,750 to 2,595 s each on 16 vCPUs (AMD EPYC).", "random changes to structures, with no calculation: 9 s on 4 vCPUs (AMD EPYC).", "relaxations with a learned potential, and not DFT (84 atoms): 26 s on one shared H100.", "r²SCAN+rVV10 relaxations of a coverage's candidates in our DFT code, with other functionals' single points (84 atoms): 9,590 s on 32 vCPUs (AMD EPYC).", "a look for atoms to remove, on the learned potential PET-MAD-S (1.6): 33 s on 32 vCPUs (AMD EPYC 9755)."]}